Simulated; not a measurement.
{"formula": "CuAu3Zn2", "space_group": "Cmmm", "property": "electric field gradients and quadrupole couplings", "method": {"name": "r²SCAN", "program": "dft", "known_error": "These runs use's own PAW data, which differ from the ground state's."}, "notes": ["The gradients are for atoms at rest. Vzz is the tensor's principal value of largest size. A coupling is the size of eQVzz/h, for the isotope's tabulated quadrupole moment Q (Stone, IAEA, INDC(NDS)-0833, 2021). A site's number counts its element's sites in the structure's order.", "Spin–orbit coupling is left out, which can move the gradients at and beside Au. In our tests it moved some heavy elements' by next to nothing, and Bi's in Bi₂Se₃ by over half."], "caution": "Some of these results are doubtful; see the notes after them.", "values": {"sites": {"Cu": {"Vzz_1e21_V_per_m2": 0.37, "asymmetry": 0.22, "isotope": "63Cu", "quadrupole_coupling_size_MHz": 1.97, "highest_NQR_line_MHz": 0.995}, "Au1": {"Vzz_1e21_V_per_m2": 2.63, "asymmetry": 0.81, "Vzz_axis": "along a", "isotope": "197Au", "quadrupole_coupling_size_MHz": 34.7, "highest_NQR_line_MHz": 19.2}, "Au2": {"Vzz_1e21_V_per_m2": 2.88, "asymmetry": 0.11, "Vzz_axis": "towards a neighbouring Zn", "isotope": "197Au", "quadrupole_coupling_size_MHz": 38.1, "highest_NQR_line_MHz": 19.1}, "Zn1": {"Vzz_1e21_V_per_m2": 0.6, "asymmetry": 0.75, "isotope": "67Zn", "quadrupole_coupling_size_MHz": 1.78, "highest_NQR_line_MHz": 0.491}, "Zn2": {"Vzz_1e21_V_per_m2": null}, "Zn3": {"Vzz_1e21_V_per_m2": -0.58, "asymmetry": 0.01, "isotope": "67Zn", "quadrupole_coupling_size_MHz": 1.72, "highest_NQR_line_MHz": 0.517}}}, "structure": {"cell": {"a": 4.425, "b": 13.269, "c": 6.216}, "sites": [["Cu", "4i", 0, 0.1674, 0], ["Au", "4k", 0, 0, 0.2474], ["Au", "8n", 0, 0.3324, 0.2477], ["Zn", "2b", 0.5, 0, 0], ["Zn", "2c", 0.5, 0, 0.5], ["Zn", "4j", 0, 0.1659, 0.5]], "relaxed_in": "r²SCAN", "starting_structure": "a calculated one from the Alexandria database"}, "ground_state": {"method": "r²SCAN", "program": "dft", "energy_above_hull_meV_per_atom": 6, "magnetic_order": "none"}, "notes_on_the_results": {"notes": ["In 10²¹ V/m², Vzz comes out as +0.07 (asymmetry 0.07) at Zn2. That isn't given as a value, since it changes much with the k-points.", "At Au1, a coarser mesh of k-points changes the gradient by 6%.", "At Au2, a coarser mesh of k-points changes the gradient by 17%.", "By Löwdin's projections in the DFT code, Au1's d orbitals hold 9.79 electrons, and dxy + dx²−y² − (dxz + dyz)/2 − dz² is 0.00, with z along the axis of Vzz; Au2's d orbitals hold 9.78 electrons, and dxy + dx²−y² − (dxz + dyz)/2 − dz² is 0.00, with z along the axis of Vzz. These counts move charge from anions to cations, so they compare only between sites with like neighbours, and to about 0.03 electron. A positive imbalance makes Vzz more positive, but uneven p orbitals, which aren't counted, often outweigh it.", "The gradient at Au1 and Au2 is less sure than the known error says. Those of linear gold(I) were 11 to 38% too small, and those of square-planar gold(III) up to 1.9 mm/s off, most of all where the measured one is near zero.", "At Cu, Zn1 and Zn3, a coarser mesh of k-points may change the gradient by up to a quarter, or by 0.04 × 10²¹ V/m² where it is small.", "Where the asymmetry is near 1, Vzz's sign and axis say little."]}, "run_times": {"this_property": ["r²SCAN single point with electric field gradients (12 atoms, 1,050 k-points): 76 s on 4 vCPUs (Intel Xeon).", "r²SCAN single point with electric field gradients on a coarser k-mesh as a check (12 atoms, 480 k-points): 25 s on 4 vCPUs (Intel Xeon).", "r²SCAN single point (12 atoms, 480 k-points): 63 s on 4 vCPUs (AMD EPYC).", "Together these used 11 vCPU-minutes."]}}